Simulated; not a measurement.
{"formula": "KNaGa2I4", "space_group": "P2/m", "property": "relaxed structure and formation energy", "method": {"name": "r²SCAN+rVV10", "program": "our DFT code"}, "notes": ["A learned potential took the relaxation's first steps, and DFT finished it. No distortion of lower symmetry was looked for, except any that an order of spins or orbitals brings, so the crystal may be unstable against one.", "The values with spin–orbit coupling rest on a further run, with no atom moved. All the others leave it out. In our tests on six compounds, our DFT code and VASP differed by 0.01 eV per atom on average in the coupling's effect on the formation energy.", "The hull is built from a list of measured and predicted phases of these elements, in the same method. Most of those were relaxed by a learned potential and then loosely by DFT, which in a few left the potential's cell as it was.", "A label such as Ga1 counts that element's sites, in the structure's order.", "The formation energy is relative to bcc K, bcc Na, α-Ga and solid I₂.", "Our list of phases has no other structure of this formula, so none was compared.", "The gap of a halide in r²SCAN+rVV10 is typically 25 to 35% too narrow, by our tests."], "values": {"formation_energy_eV_per_atom": -0.899, "energy_above_hull_meV_per_atom": 117, "cohesive_energy_eV_per_atom": 2.64, "band_gap_eV": 2.75, "gap_is_direct": true, "least_direct_gap_eV": 2.75, "density_g_per_cm3": 4.02, "volume_Å3_per_atom": 36.66, "magnetic_order": "none", "formation_energy_with_spin_orbit_eV_per_atom": -0.886, "band_gap_with_spin_orbit_eV": 2.67, "least_direct_gap_with_spin_orbit_eV": 2.67, "dimensions_of_bonding": 3, "is_polar": false, "nearest_neighbours_Å": {"Ga–I": 3.25, "Na–I": 3.28, "K–I": 3.4}, "neighbours": {"K": "6 I at 3.40 Å [KI₆ octahedron]", "Na": "6 I (2 at 3.28 and 4 at 3.29 Å) [NaI₆ octahedron]", "Ga1": "6 I at 3.36 Å [GaI₆ octahedron]", "Ga2": "6 I at 3.25 Å [GaI₆ octahedron]", "I1": "3 Ga (1 at 3.25 and 2 at 3.36 Å), 2 Na at 3.29 Å and 1 K at 3.40 Å", "I2": "3 Ga (2 at 3.25 and 1 at 3.36 Å), 1 Na at 3.28 Å and 2 K at 3.40 Å"}, "lowest_mixture_of_other_formulas": [{"formula": "KGaI3", "space_group": "P2_1/c", "share_of_atoms": 0.625, "formation_energy_eV_per_atom": -1.038, "structure_is_from": "OQMD"}, {"formula": "NaI", "space_group": "Fm-3m", "share_of_atoms": 0.25, "formation_energy_eV_per_atom": -1.472, "structure_is_from": "the Materials Project"}, {"formula": "Ga", "share_of_atoms": 0.125}], "energy_above_that_mixture_meV_per_atom": 117}, "structure": {"cell": {"a": 8.139, "b": 4.682, "c": 8.153, "beta": 109.28}, "sites": [["K", "1a", 0, 0, 0], ["Na", "1f", 0, 0.5, 0.5], ["Ga", "1e", 0.5, 0.5, 0], ["Ga", "1g", 0.5, 0, 0.5], ["I", "2m", 0.2501, 0, 0.7391], ["I", "2n", 0.2582, 0.5, 0.2642]], "relaxed_in": "r²SCAN+rVV10", "before_relaxation": {"source": "a calculated one from the Alexandria database", "space_group": "P2/m", "cell": {"a": 8.291, "b": 4.778, "c": 8.306, "beta": 109.33}, "sites": [["K", "1a", 0, 0, 0], ["Na", "1f", 0, 0.5, 0.5], ["Ga", "1e", 0.5, 0.5, 0], ["Ga", "1g", 0.5, 0, 0.5], ["I", "2m", 0.2517, 0, 0.7398], ["I", "2n", 0.2592, 0.5, 0.2647]]}}, "notes_on_the_results": {"notes": ["Through its 6 I, Na shares edges with 2 Na and 6 Ga, and corners with 6 Ga. Through its 6 I, Ga1 shares edges with 2 Na and 6 Ga, and corners with 6 Na. Through its 6 I, Ga2 shares edges with 4 Na and 6 Ga. That count leaves out K.", "No moments survive from a start with parallel spins.", "The band gap is direct, at the zone-boundary point k = (0.5, 0, 0). Here k is in the reciprocal axes of the conventional cell."], "on_the_method": {"known_error": "On compounds with a large volume per atom in our tests, it missed measured formation enthalpies by 0.06 eV per atom and volumes by 1.7% on average. Its competing phases and elements may have used any of our builds. Put on one zero, their energies agreed within 0.13 meV per atom in nine of ten, but about one magnetic run in fifty ended in another state."}}, "run_times": {"relaxation_and_ground_state": ["The learned potential PET-MAD, first guess at the structure, which DFT may not use (8 atoms): 11 s on 4 vCPUs (AMD EPYC).", "Our DFT code, r²SCAN+rVV10 single point, 2 runs (8 atoms): 9 s (24 k-points) and 20 s (32 k-points, spin-polarised) on 4 vCPUs (Intel Xeon).", "Our DFT code, r²SCAN+rVV10 relaxation (8 atoms, 32 k-points, 6 steps): 26 s on 4 vCPUs (Intel Xeon).", "Our DFT code, r²SCAN+rVV10 relaxation (8 atoms, 120 k-points, 2 steps): 7 s on 16 vCPUs (Intel Xeon).", "Our DFT code, r²SCAN+rVV10 single point with band energies (8 atoms, 32 k-points, bands at 98 k-points): 9 s on 16 vCPUs (Intel Xeon).", "Our DFT code, r²SCAN+rVV10 single point with band energies, 2 runs (8 atoms, 32 k-points): 11 s (bands at 15 k-points) and 15 s (bands at 43 k-points) on 4 vCPUs (Intel Xeon).", "Our DFT code, r²SCAN+rVV10+SOC single point with band energies (8 atoms, 24 k-points, bands at 13 k-points): 10 s on 16 vCPUs (Intel Xeon).", "Together these used 13 vCPU-minutes."]}}